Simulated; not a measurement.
{"formula": "Ag2CoAlF7", "space_group": "P-1", "property": "orbital make-up of the electronic states", "method": {"name": "r²SCAN+U (U = 2.3 eV on Co), with Löwdin's projections of the states", "program": "our DFT code", "known_error": "In our tests on eleven compounds of Cr to Ni, VASP's U, which acts on other orbitals than our DFT code's, gave the d states 1 to 9 points more of the valence edge, in one made the lowest empty state another band's, and moved the d states' centre up by up to 0.4 eV and the anion's p down by up to 0.6 in the five where those were compared, while another choice of orbitals often changes a share by 10 to 60% of itself."}, "notes": ["Our DFT code projects the states on free atoms' orbitals, made orthogonal by Löwdin's method, and our own script averages over energy, so counts and shares are approximate.", "A shell's centre is the mean energy of the middle 80% of its filled states, over all its element's atoms, and its marks are the means around their 10% and 90% points. Its count includes its share of the bonds, so a formally empty shell has one too.", "What a shell has below the lowest energy that is counted, as in the 2s bands of N, O and F, is left out, so its count can be short.", "Energies are from the valence-band top, and states are counted down to −12 eV. A shell may have gaps between its marks, so its centre is a mean and needn't be a level. Weight in a distant band can pull a mark far out, and the centre too.", "The U lowers the filled states of the shell that it acts on and raises the empty ones, so these figures depend on its size.", "The shares of the highest filled and the lowest empty state are means over any states that are degenerate with them. Those within 0.3 eV can differ, since a flatter band nearby can outweigh that state.", "The remaining notes are on the crystal's structure and ground state.", "In our tests on five chlorides and bromides, the gap in r²SCAN with a U was up to 1.5 eV too narrow. We have tested no fluoride, whose gap may be several eV too narrow.", "r²SCAN+U can choose the wrong magnetic order, or give one to a crystal that really has none.", "With a U, an order of the d orbitals can distort a crystal far more than it really does."], "caution": "Some of these results are doubtful; see the notes after them.", "values": {"filled_shells": {"Ag 4d": {"electrons_per_atom": 10.0, "centre_eV": -1.06, "lower_mark_eV": -2.4, "upper_mark_eV": -0.5}, "Co 3d": {"electrons_per_atom": 7.1, "centre_eV": -2.19, "lower_mark_eV": -5.5, "upper_mark_eV": -0.2}, "Al 3p": {"electrons_per_atom": 0.5, "centre_eV": -5.68, "lower_mark_eV": -6.5, "upper_mark_eV": -3.4}, "F 2p": {"electrons_per_atom": 5.7, "centre_eV": -4.43, "lower_mark_eV": -6.2, "upper_mark_eV": -2.6}}, "shares_within_0.3_eV_of_the_valence_band_top_percent": {"Co 3d": 44, "Ag 4d": 40, "F 2p": 15, "the rest": 1}, "shares_within_0.3_eV_of_the_conduction_band_bottom_percent": {"F 2p": 5, "Ag 4d": 1, "Al 3p": 1, "the rest": 93}, "shares_of_the_highest_filled_state_percent": {"Co 3d": 56, "Ag 4d": 24, "F 2p": 20, "the rest": 1}, "shares_of_the_lowest_empty_state_percent": {"F 2p": 3, "Ag 4d": 1, "the rest": 96}}, "structure": {"cell": {"a": 7.215, "b": 7.265, "c": 7.282, "alpha": 88.21, "beta": 60.38, "gamma": 60.71}, "sites": [["Ag", "1a", 0, 0, 0], ["Ag", "1b", 0, 0, 0.5], ["Ag", "1c", 0, 0.5, 0], ["Ag", "1d", 0.5, 0, 0], ["Co", "1g", 0, 0.5, 0.5], ["Co", "1h", 0.5, 0.5, 0.5], ["Al", "1e", 0.5, 0.5, 0], ["Al", "1f", 0.5, 0, 0.5], ["F", "2i", 0.1293, 0.6218, 0.6203], ["F", "2i", 0.2335, 0.1835, 0.4815], ["F", "2i", 0.2657, 0.7945, 0.1255], ["F", "2i", 0.2726, 0.4348, 0.1811], ["F", "2i", 0.3116, 0.127, 0.7951], ["F", "2i", 0.3852, 0.8204, 0.5623], ["F", "2i", 0.3985, 0.5125, 0.8163]], "relaxed_in": "r²SCAN+U (U = 2.3 eV on Co)", "starting_structure": "a calculated one from the Materials Cloud three-dimensional crystals database, as copied in the data set Massive Atomic Diversity"}, "ground_state": {"method": "r²SCAN+U", "program": "our DFT code", "energy_above_hull_meV_per_atom": 6, "magnetic_order": "ferrimagnetic"}, "notes_on_the_results": {"notes": ["The rest of the states lies in shells that aren't named, such as most elements' outer s, or in no orbital, as between the atoms. At the conduction-band bottom it is so large that the named shells are a poor description. Most metals' empty p shells aren't projected on, so their neighbours' counts and shares take in part of that weight.", "The remaining notes are on the crystal's structure and ground state.", "The crystal's structure is within 0.1 Å of space group C2/c.", "The crystal's relaxation began in space group Imma with 22 atoms in the primitive cell, and didn't keep that symmetry.", "Its opposed Co moments are equal, as in an antiferromagnet, and it counts as ferrimagnetic only because no symmetry relates their sites.", "The electrons with a U may settle in several states, and this is the lowest that a search found in this cell."]}, "run_times": {"this_property": ["Our DFT code, r²SCAN+U single point with density of states (22 atoms, 80 k-points, 891-point k-mesh for the density of states, spin-polarised): 2.3 min on 16 vCPUs (AMD EPYC)."]}}